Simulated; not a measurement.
{"formula": "TlLuTe2", "space_group": "R-3m", "property": "point defect", "of": {"defect": "Te vacancy"}, "method": {"name": "HSE06 supercell at one k-point, with the atoms held where r²SCAN+rVV10 left them after a search in PBEsol, and corrected for its size", "program": "VASP 6.6.1, with our DFT code for the band gap and the permittivities, our DFT code for the step to the valence-band top, and pydefect 0.10.1 for the correction", "known_error": "Seven anion vacancies' levels were 0.5 eV from measured ones on average. Any check of this hybrid's levels against measurement, here or in the notes, used r²SCAN's step from the supercell's highest filled level to the valence-band top. None was repeated with the hybrid's own step, which is used here. That step is calculated in our DFT code, and is taken to be the same in VASP."}, "notes": ["Charges from +2 to 0 were calculated, in a supercell of 48 atoms whose images lie 12.1 Å apart. There, at one mean-value k-point, away from Γ, VASP relaxed seven defect structures with PBEsol, and then, with r²SCAN+rVV10, the best at each charge that the defect held. A relaxation stops, often at its first step in the second functional, once it is predicted to gain under 4 meV more in the first or 8 meV in the second, and that gain is counted. One that runs out of steps may have up to 50 meV left. The size correction (after Kumagai and Oba) uses a static permittivity of 19 to 23 by axis.", "The remaining notes are on the crystal's structure and ground state.", "Without spin–orbit coupling, a narrow gap in r²SCAN+rVV10 of a compound of Sb, Te, Hg or Tl can be too wide as well as too narrow.", "With spin–orbit coupling a gap in r²SCAN+rVV10 is usually too narrow, so it needn't be nearer the real one than the gap without."], "caution": "Some of these results are doubtful; see the notes after them.", "structure": {"cell": {"a": 4.336, "c": 24.289}, "sites": [["Tl", "3a", 0, 0, 0], ["Lu", "3b", 0, 0, 0.5], ["Te", "6c", 0, 0, 0.2369]], "relaxed_in": "r²SCAN+rVV10", "starting_structure": "a calculated one from the Materials Project"}, "values": {"host_band_gap_eV": 0.96, "stable_charges": [2, 1, 0], "further_charges_may_be_stable": true, "transition_levels": [{"charges": "+2/+1", "above_valence_band_eV": 0.13, "below_conduction_band_eV": 0.83}, {"charges": "+1/0", "above_valence_band_eV": 0.34, "below_conduction_band_eV": 0.62}]}, "ground_state": {"method": "r²SCAN+rVV10", "program": "our DFT code", "energy_above_hull_meV_per_atom": 0, "magnetic_order": "none"}, "notes_on_the_results": {"notes": ["VASP then ran HSE06 on three of the defect's structures and on the perfect cell, with the atoms held. Those are the states that were stable in r²SCAN or might become so, and the hybrid hasn't tested any other charge. The valence-band top is the perfect cell's highest level, moved by HSE06's own step from its k-point to the true top, and the gap of 1.0 eV is HSE06's by our DFT code. These values leave out spin–orbit coupling, which narrows the ground state's gap by 0.14 eV. The step from the perfect cell's highest filled level to the valence-band top is 0.84 eV, by two HSE06 runs in our DFT code on r²SCAN+rVV10's structures: the perfect supercell at its one k-point, and the crystal's own cell on a k-mesh. Having only one k-point shifts that level, usually downwards through the exact exchange, and counting the step from it cancels that error.", "As the Fermi level rises through the gap, the defect's charge goes from +2 to +1, then 0. (+2/+1) lies 0.13 eV above the valence-band top and 0.83 eV below the conduction-band bottom. (+1/0) lies 0.34 eV above the valence-band top and 0.62 eV below the conduction-band bottom. No negative state was found to be stable in the gap.", "Counting from the valence-band top, the study from r²SCAN+rVV10's energies, in the same gap, has (+2/+1) at 0.01 eV; (+1/0) at 0.27 eV.", "At a charge of +2, its 3 nearest Lu (at first 3.03 Å away) move about 0.3 Å outwards, and its 3 nearest Tl (at first 3.43 Å away) move about 0.1 Å outwards. At a charge of +1, with one unpaired electron and 78% of the atoms' spin on three Lu and three Tl, its 3 nearest Lu (at first 3.03 Å away) move about 0.15 Å outwards, and its 3 nearest Tl (at first 3.43 Å away) move about 0.15 Å inwards. At a charge of 0, its 3 nearest Lu (at first 3.03 Å away) move about 0.05 Å outwards, and its 3 nearest Tl (at first 3.43 Å away) move about 0.5 Å inwards.", "No run was made at a negative charge, since the search stops where PBEsol shows no level of the defect's own for more electrons, so such a state isn't ruled out. That near the valence-band top, and at so high a charge, (+2/+1) may not lie in the gap at all, given the error of the correction for the cell's size.", "The study in r²SCAN has these doubts, which the hybrid hasn't tested. With the Fermi level at the conduction-band bottom, Tl on Te's site and a distant vacancy of Tl together cost 2.3 eV less, so there this vacancy may turn into such a pair.", "The charge +1 is stable by only 0.11 eV, which is within this method's error, so it may not be stable at all."]}, "run_times": {"this_property": ["Our DFT code, r²SCAN single point, 2 runs (4 atoms): 6 s (81 k-points) and 7 s (338 k-points) on 4 vCPUs.", "Our DFT code, r²SCAN single point with band energies, 2 runs (4 atoms, 196 k-points): 7 s (bands at 14 k-points) and 10 s (bands at 99 k-points) on 4 vCPUs.", "Our DFT code, HSE06 single point with band energies (4 atoms, 108 k-points, bands at 3 k-points): 43 s on 16 vCPUs (Intel Xeon).", "Our DFT code, r²SCAN single point with band energies (4 atoms, 196 k-points, bands at 4 k-points): 11 s on 4 vCPUs (Intel Xeon).", "Our DFT code, r²SCAN DFPT Γ-point phonons, permittivity and Born charges with their ground state (4 atoms, 108 k-points, 256-point k-mesh for the density and further k-points of its own for the field's response): 3.2 min on 4 vCPUs (Intel Xeon).", "pydefect, finite-size charge corrections, 8 runs: 2 to 3 s each on 4 vCPUs (AMD EPYC), summing to 19 s.", "Our DFT code, HSE06 single point of the perfect supercell for the step to the valence-band top (48 atoms, 1 k-point): 16 s on 16 vCPUs (Intel Xeon).", "Our DFT code, HSE06 single point with band edges for the step to the valence-band top (4 atoms, 147 k-points): 7 s on 16 vCPUs (Intel Xeon).", "Its runs, timed or not, include those on the perfect crystal, and the semilocal search for the defect's structures."]}}